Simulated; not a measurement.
{"material": "amorphous Pr₀.₈Zr₀.₂O₁.₆ on 4H-SiC", "family": "amorphous insulators on GaN and silicon carbide", "design": {"channel": "4H-SiC", "host": "Pr", "guest": "Zr", "share": 0.2, "nitrogen": 0}, "what": "one periodic stack of partly crystallised Pr₀.₈Zr₀.₂O₁.₆ and 4H-SiC(0001), with two interfaces", "formula": "Pr28Zr7C120H24O68Si120", "method": "Quenched from the melt with the learned potential PET-MAD, and partly relaxed in r²SCAN (our DFT code) with the channel's inner planes held. The barriers use this stack's line-up, HSE06 edges for the channel, and dielectric-dependent PBE0 edges for the vibrating glass. The channel is two mirrored halves, whose backs are capped with hydrogen and face each other across a gap.", "check_against_measurements": {"summary": "Barriers for holes were compared with 18 photoemission values from three groups, mostly of simple oxides on GaN. A change of insulator within one group's values was 0.63 eV off, against 1.03 eV for predicting no change, but among the metal oxides alone it was hardly better than predicting no change. Barriers for electrons failed the same check (1.6 eV off, no better than no change), and oxynitrides, the interface's own dipole and the other properties are unchecked.", "properties": {"barrier for holes": {"bar": "missed, with an error in a change of 0.63 eV, where 0.5 was allowed and predicting no change gives 1.03", "least_change_taken_as_resolved": "0.65 eV"}}, "failed": {"barrier for electrons": "an error in a change of 1.63 eV, against a bar of 0.50 and 1.60 for predicting no change"}}, "known_limit": "Against 12 measured cases on GaN and SiC, ten of this method's conduction edges were within about 0.8 eV, as often high as low. MgO's was about 3 eV too low, and that of an oxide of Al and Ti 1.5 eV too high. So a change in the barrier for electrons between insulators was no better than predicting none. Where our DFT code holds a lanthanide's 4f shell in the core, it uses pslibrary's PAW files with an added f projector. That projector was set by agreement with VASP, so a repeat in VASP isn't wholly independent.", "caveats": ["The learned potential treated Pr as La. DFT has Pr with its 4f shell in the core, so the edges leave out any 4f levels.", "By our own rule, a cell is partly crystallised if its cations' strongest Bragg peak is over half a perfect crystal's. Glassy ones have 0.15 to 0.4 of it, and some lie between.", "The hybrid's gaps of these glasses can miss those of real films by about 2 eV either way. Silica's is 9.9 eV against a measured 8.9 (Afanas'ev and Stesmans, 2000), and MgO's barriers on GaN are 2.3 eV for holes and 0.1 for electrons, against a measured 1.2 and 2.8 (Supardan and colleagues, 2019)."], "caution": "Some of these results are doubtful; see the notes after them.", "quench_ps": 13.8, "partly_crystallised": true, "strongest_bragg_peak_of_the_cations": 0.542, "barriers_ev": {"electrons": -0.154, "holes": 2.189}, "r2scan_gap_at_one_k_point_ev": 0.337, "largest_force_left_ev_angstrom": 0.347, "structure_from_learned_potential": {"lattice_angstrom": [[9.228, 5.328, 0.0], [-9.228, 5.328, 0.0], [0.0, 0.0, 46.482]], "sites_fractional": [["Si", 0.0009, 0.5025, 0.5899], ["Si", 0.1675, 0.8337, 0.587], ["Si", 0.0046, 0.0003, 0.5917], ["Si", 0.1669, 0.3352, 0.59], ["Si", 0.3322, 0.6686, 0.5892], ["Si", 0.3363, 0.1689, 0.5884], ["Si", 0.4955, 0.4985, 0.589], ["Si", 0.6643, 0.8328, 0.5916], ["Si", 0.504, 0.0048, 0.5911], ["Si", 0.6677, 0.3368, 0.589], ["Si", 0.8276, 0.6642, 0.5886], ["Si", 0.8347, 0.1702, 0.5917], ["C", 0.1656, 0.6664, 0.575], ["C", 0.3361, 0.0009, 0.5758], ["C", 0.1668, 0.1674, 0.5764], ["C", 0.331, 0.501, 0.5756], ["C", 0.5011, 0.8366, 0.5766], ["C", 0.5014, 0.3353, 0.575], ["C", 0.6634, 0.6676, 0.5759], ["C", 0.8353, 0.0013, 0.5783], ["C", 0.6688, 0.1691, 0.5764], ["C", 0.8347, 0.5017, 0.5755], ["C", 0.998, 0.8332, 0.576], ["C", 0.9995, 0.3346, 0.5765], ["Si", 0.1663, 0.6666, 0.535], ["Si", 0.3339, 0.9996, 0.5353], ["Si", 0.1661, 0.1667, 0.5358], ["Si", 0.3327, 0.5, 0.5354], ["Si", 0.5007, 0.8342, 0.536], ["Si", 0.5004, 0.3338, 0.5351], ["Si", 0.6659, 0.6671, 0.5356], ["Si", 0.8337, 0.0003, 0.5367], ["Si", 0.6671, 0.1668, 0.5359], ["Si", 0.8336, 0.5001, 0.5353], ["Si", 0.9999, 0.8336, 0.5354], ["Si", 0.9996, 0.3333, 0.5359], ["C", 0.1667, 0.5, 0.522], ["C", 0.3333, 0.8333, 0.522], ["C", 0.1667, 1.0, 0.522], ["C", 0.3333, 0.3333, 0.522], ["C", 0.5, 0.6667, 0.522], ["C", 0.5, 0.1667, 0.522], ["C", 0.6667, 0.5, 0.522], ["C", 0.8333, 0.8333, 0.522], ["C", 0.6667, 1.0, 0.522], ["C", 0.8333, 0.3333, 0.522], ["C", 0.0, 0.6667, 0.522], ["C", 0.0, 0.1667, 0.522], ["Si", 0.1667, 0.5, 0.4812], ["Si", 0.3333, 0.8333, 0.4812], ["Si", 0.1667, 1.0, 0.4812], ["Si", 0.3333, 0.3333, 0.4812], ["Si", 0.5, 0.6667, 0.4812], ["Si", 0.5, 0.1667, 0.4812], ["Si", 0.6667, 0.5, 0.4812], ["Si", 0.8333, 0.8333, 0.4812], ["Si", 0.6667, 1.0, 0.4812], ["Si", 0.8333, 0.3333, 0.4812], ["Si", 0.0, 0.6667, 0.4812], ["Si", 0.0, 0.1667, 0.4812], ["C", 0.1667, 0.6667, 0.4677], ["C", 0.3333, 0.0, 0.4677], ["C", 0.1667, 0.1667, 0.4677], ["C", 0.3333, 0.5, 0.4677], ["C", 0.5, 0.8333, 0.4677], ["C", 0.5, 0.3333, 0.4677], ["C", 0.6667, 0.6667, 0.4677], ["C", 0.8333, 0.0, 0.4677], ["C", 0.6667, 0.1667, 0.4677], ["C", 0.8333, 0.5, 0.4677], ["C", 0.0, 0.8333, 0.4677], ["C", 0.0, 0.3333, 0.4677], ["Si", 0.1667, 0.6667, 0.427], ["Si", 0.3333, 0.0, 0.427], ["Si", 0.1667, 0.1667, 0.427], ["Si", 0.3333, 0.5, 0.427], ["Si", 0.5, 0.8333, 0.427], ["Si", 0.5, 0.3333, 0.427], ["Si", 0.6667, 0.6667, 0.427], ["Si", 0.8333, 0.0, 0.427], ["Si", 0.6667, 0.1667, 0.427], ["Si", 0.8333, 0.5, 0.427], ["Si", 0.0, 0.8333, 0.427], ["Si", 0.0, 0.3333, 0.427], ["C", 1.0, 0.5, 0.4136], ["C", 0.1667, 0.8333, 0.4136], ["C", 0.0, 0.0, 0.4136], ["C", 0.1667, 0.3333, 0.4136], ["C", 0.3333, 0.6667, 0.4136], ["C", 0.3333, 0.1667, 0.4136], ["C", 0.5, 0.5, 0.4136], ["C", 0.6667, 0.8333, 0.4136], ["C", 0.5, 1.0, 0.4136], ["C", 0.6667, 0.3333, 0.4136], ["C", 0.8333, 0.6667, 0.4136], ["C", 0.8333, 0.1667, 0.4136], ["Si", 1.0, 0.5, 0.3729], ["Si", 0.1667, 0.8333, 0.3729], ["Si", 0.0, 0.0, 0.3729], ["Si", 0.1667, 0.3333, 0.3729], ["Si", 0.3333, 0.6667, 0.3729], ["Si", 0.3333, 0.1667, 0.3729], ["Si", 0.5, 0.5, 0.3729], ["Si", 0.6667, 0.8333, 0.3729], ["Si", 0.5, 1.0, 0.3729], ["Si", 0.6667, 0.3333, 0.3729], ["Si", 0.8333, 0.6667, 0.3729], ["Si", 0.8333, 0.1667, 0.3729], ["C", 0.1667, 0.6667, 0.3593], ["C", 0.3333, 0.0, 0.3593], ["C", 0.1667, 0.1667, 0.3593], ["C", 0.3333, 0.5, 0.3593], ["C", 0.5, 0.8333, 0.3593], ["C", 0.5, 0.3333, 0.3593], ["C", 0.6667, 0.6667, 0.3593], ["C", 0.8333, 0.0, 0.3593], ["C", 0.6667, 0.1667, 0.3593], ["C", 0.8333, 0.5, 0.3593], ["C", 0.0, 0.8333, 0.3593], ["C", 0.0, 0.3333, 0.3593], ["H", 0.1667, 0.6667, 0.3363], ["H", 0.3333, 0.0, 0.3363], ["H", 0.1667, 0.1667, 0.3363], ["H", 0.3333, 0.5, 0.3363], ["H", 0.5, 0.8333, 0.3363], ["H", 0.5, 0.3333, 0.3363], ["H", 0.6667, 0.6667, 0.3363], ["H", 0.8333, 0.0, 0.3363], ["H", 0.6667, 0.1667, 0.3363], ["H", 0.8333, 0.5, 0.3363], ["H", 0.0, 0.8333, 0.3363], ["H", 0.0, 0.3333, 0.3363], ["Si", 0.0023, 0.5065, 0.0008], ["Si", 0.1705, 0.8346, 0.9978], ["Si", 0.0005, 0.001, 0.9976], ["Si", 0.1683, 0.338, 0.9997], ["Si", 0.3346, 0.6661, 0.9992], ["Si", 0.3438, 0.1667, 0.0002], ["Si", 0.4943, 0.4925, 0.0004], ["Si", 0.6663, 0.8315, 0.0], ["Si", 0.5047, 0.0025, 0.9986], ["Si", 0.6735, 0.3411, 0.001], ["Si", 0.8314, 0.6683, 0.9997], ["Si", 0.835, 0.1717, 0.9987], ["C", 0.1699, 0.6697, 0.0131], ["C", 0.3362, 0.9982, 0.0129], ["C", 0.1709, 0.1687, 0.0111], ["C", 0.3325, 0.5002, 0.0137], ["C", 0.501, 0.8344, 0.0128], ["C", 0.5034, 0.3332, 0.0145], ["C", 0.6633, 0.6637, 0.0134], ["C", 0.835, 0.0031, 0.012], ["C", 0.6694, 0.1694, 0.0127], ["C", 0.8377, 0.5062, 0.0143], ["C", 0.0022, 0.8358, 0.0119], ["C", 0.0008, 0.3359, 0.0128], ["Si", 0.1674, 0.6677, 0.0539], ["Si", 0.3337, 0.9992, 0.0538], ["Si", 0.1673, 0.1669, 0.0534], ["Si", 0.333, 0.5001, 0.0543], ["Si", 0.4999, 0.8336, 0.0538], ["Si", 0.5006, 0.3333, 0.0546], ["Si", 0.6659, 0.666, 0.0541], ["Si", 0.8337, 0.0007, 0.0535], ["Si", 0.667, 0.1667, 0.0539], ["Si", 0.8342, 0.5015, 0.0545], ["Si", 0.0007, 0.834, 0.0534], ["Si", 1.0, 0.3336, 0.054], ["C", 0.1667, 0.5, 0.0676], ["C", 0.3333, 0.8333, 0.0676], ["C", 0.1667, 1.0, 0.0676], ["C", 0.3333, 0.3333, 0.0676], ["C", 0.5, 0.6667, 0.0676], ["C", 0.5, 0.1667, 0.0676], ["C", 0.6667, 0.5, 0.0676], ["C", 0.8333, 0.8333, 0.0676], ["C", 0.6667, 1.0, 0.0676], ["C", 0.8333, 0.3333, 0.0676], ["C", 0.0, 0.6667, 0.0676], ["C", 0.0, 0.1667, 0.0676], ["Si", 0.1667, 0.5, 0.1083], ["Si", 0.3333, 0.8333, 0.1083], ["Si", 0.1667, 1.0, 0.1083], ["Si", 0.3333, 0.3333, 0.1083], ["Si", 0.5, 0.6667, 0.1083], ["Si", 0.5, 0.1667, 0.1083], ["Si", 0.6667, 0.5, 0.1083], ["Si", 0.8333, 0.8333, 0.1083], ["Si", 0.6667, 1.0, 0.1083], ["Si", 0.8333, 0.3333, 0.1083], ["Si", 0.0, 0.6667, 0.1083], ["Si", 0.0, 0.1667, 0.1083], ["C", 0.1667, 0.6667, 0.1219], ["C", 0.3333, 0.0, 0.1219], ["C", 0.1667, 0.1667, 0.1219], ["C", 0.3333, 0.5, 0.1219], ["C", 0.5, 0.8333, 0.1219], ["C", 0.5, 0.3333, 0.1219], ["C", 0.6667, 0.6667, 0.1219], ["C", 0.8333, 0.0, 0.1219], ["C", 0.6667, 0.1667, 0.1219], ["C", 0.8333, 0.5, 0.1219], ["C", 0.0, 0.8333, 0.1219], ["C", 0.0, 0.3333, 0.1219], ["Si", 0.1667, 0.6667, 0.1625], ["Si", 0.3333, 0.0, 0.1625], ["Si", 0.1667, 0.1667, 0.1625], ["Si", 0.3333, 0.5, 0.1625], ["Si", 0.5, 0.8333, 0.1625], ["Si", 0.5, 0.3333, 0.1625], ["Si", 0.6667, 0.6667, 0.1625], ["Si", 0.8333, 0.0, 0.1625], ["Si", 0.6667, 0.1667, 0.1625], ["Si", 0.8333, 0.5, 0.1625], ["Si", 0.0, 0.8333, 0.1625], ["Si", 0.0, 0.3333, 0.1625], ["C", 1.0, 0.5, 0.1759], ["C", 0.1667, 0.8333, 0.1759], ["C", 0.0, 0.0, 0.1759], ["C", 0.1667, 0.3333, 0.1759], ["C", 0.3333, 0.6667, 0.1759], ["C", 0.3333, 0.1667, 0.1759], ["C", 0.5, 0.5, 0.1759], ["C", 0.6667, 0.8333, 0.1759], ["C", 0.5, 1.0, 0.1759], ["C", 0.6667, 0.3333, 0.1759], ["C", 0.8333, 0.6667, 0.1759], ["C", 0.8333, 0.1667, 0.1759], ["Si", 1.0, 0.5, 0.2167], ["Si", 0.1667, 0.8333, 0.2167], ["Si", 0.0, 0.0, 0.2167], ["Si", 0.1667, 0.3333, 0.2167], ["Si", 0.3333, 0.6667, 0.2167], ["Si", 0.3333, 0.1667, 0.2167], ["Si", 0.5, 0.5, 0.2167], ["Si", 0.6667, 0.8333, 0.2167], ["Si", 0.5, 1.0, 0.2167], ["Si", 0.6667, 0.3333, 0.2167], ["Si", 0.8333, 0.6667, 0.2167], ["Si", 0.8333, 0.1667, 0.2167], ["C", 0.1667, 0.6667, 0.2302], ["C", 0.3333, 0.0, 0.2302], ["C", 0.1667, 0.1667, 0.2302], ["C", 0.3333, 0.5, 0.2302], ["C", 0.5, 0.8333, 0.2302], ["C", 0.5, 0.3333, 0.2302], ["C", 0.6667, 0.6667, 0.2302], ["C", 0.8333, 0.0, 0.2302], ["C", 0.6667, 0.1667, 0.2302], ["C", 0.8333, 0.5, 0.2302], ["C", 0.0, 0.8333, 0.2302], ["C", 0.0, 0.3333, 0.2302], ["H", 0.1667, 0.6667, 0.2533], ["H", 0.3333, 0.0, 0.2533], ["H", 0.1667, 0.1667, 0.2533], ["H", 0.3333, 0.5, 0.2533], ["H", 0.5, 0.8333, 0.2533], ["H", 0.5, 0.3333, 0.2533], ["H", 0.6667, 0.6667, 0.2533], ["H", 0.8333, 0.0, 0.2533], ["H", 0.6667, 0.1667, 0.2533], ["H", 0.8333, 0.5, 0.2533], ["H", 0.0, 0.8333, 0.2533], ["H", 0.0, 0.3333, 0.2533], ["O", 0.1976, 0.5555, 0.681], ["O", 0.401, 0.8484, 0.848], ["Pr", 0.9908, 0.6992, 0.7915], ["Pr", 0.0291, 0.7418, 0.6501], ["O", 0.3418, 0.5802, 0.877], ["Pr", 0.4021, 0.8422, 0.7972], ["O", 0.3653, 0.1645, 0.9651], ["O", 0.9249, 0.6483, 0.8485], ["O", 0.0831, 0.3681, 0.847], ["O", 0.632, 0.0933, 0.8963], ["O", 0.8237, 0.193, 0.8116], ["Zr", 0.3574, 0.5527, 0.7135], ["O", 0.6884, 0.3109, 0.8514], ["O", 0.0108, 0.5116, 0.6251], ["Pr", 0.2222, 0.879, 0.7246], ["O", 0.0031, 0.5112, 0.965], ["O", 0.8364, 0.1797, 0.6272], ["O", 0.4853, 0.4893, 0.6234], ["O", 0.658, 0.8297, 0.6267], ["O", 0.013, 0.2089, 0.9103], ["Zr", 0.6349, 0.0049, 0.7258], ["Pr", 0.9834, 0.6855, 0.9294], ["O", 0.6693, 0.2095, 0.7347], ["Pr", 0.8224, 0.9591, 0.7998], ["Pr", 0.5009, 0.3139, 0.7269], ["O", 0.0181, 0.9128, 0.8132], ["O", 0.6362, 0.0086, 0.7704], ["O", 0.3476, 0.3817, 0.6958], ["Pr", 0.5473, 0.5392, 0.7945], ["O", 0.8286, 0.9768, 0.8522], ["Pr", 0.4488, 0.0819, 0.8612], ["O", 0.2359, 0.9029, 0.6732], ["O", 0.4883, 0.0905, 0.8098], ["O", 0.8434, 0.1893, 0.9619], ["O", 0.6733, 0.3433, 0.6239], ["Pr", 0.2445, 0.1124, 0.7971], ["Pr", 0.076, 0.19, 0.7276], ["O", 0.044, 0.1474, 0.7764], ["O", 0.8617, 0.35, 0.6751], ["O", 0.5365, 0.6869, 0.6869], ["Pr", 0.8514, 0.2108, 0.8639], ["O", 0.3067, 0.369, 0.8094], ["Pr", 0.7695, 0.7248, 0.7269], ["Pr", 0.301, 0.3601, 0.8607], ["O", 0.0157, 0.989, 0.6269], ["O", 0.8708, 0.7849, 0.6779], ["Pr", 0.5723, 0.2301, 0.9305], ["O", 0.5763, 0.5373, 0.8494], ["Pr", 0.1624, 0.6269, 0.8623], ["Zr", 0.6768, 0.2166, 0.7852], ["Zr", 0.7315, 0.5011, 0.8648], ["O", 0.1832, 0.8238, 0.8936], ["Pr", 0.9012, 0.449, 0.7246], ["Pr", 0.568, 0.7716, 0.8615], ["Pr", 0.6185, 0.6195, 0.9339], ["O", 0.25, 0.1107, 0.8465], ["Pr", 0.6283, 0.551, 0.6602], ["O", 0.1613, 0.3447, 0.9633], ["Pr", 0.0166, 0.905, 0.8638], ["O", 0.1613, 0.4372, 0.7383], ["O", 0.2253, 0.8953, 0.7748], ["O", 0.5143, 0.0087, 0.9629], ["O", 0.1768, 0.8303, 0.9623], ["O", 0.1609, 0.3363, 0.625], ["O", 0.5002, 0.5522, 0.7431], ["O", 0.4282, 0.8357, 0.7223], ["O", 0.5178, 0.021, 0.6263], ["O", 0.5612, 0.3282, 0.7763], ["Pr", 0.382, 0.8237, 0.9311], ["O", 0.5694, 0.7631, 0.8095], ["O", 0.8216, 0.6682, 0.9645], ["O", 0.819, 0.657, 0.6233], ["O", 0.6425, 0.0324, 0.6803], ["O", 0.7152, 0.5002, 0.709], ["O", 0.9973, 0.4712, 0.9051], ["O", 0.04, 0.2056, 0.6768], ["O", 0.6664, 0.8252, 0.965], ["O", 0.7183, 0.4905, 0.9069], ["O", 0.1654, 0.6308, 0.809], ["O", 0.9993, 0.007, 0.962], ["Pr", 0.4259, 0.8122, 0.6613], ["Pr", 0.0775, 0.379, 0.7965], ["O", 0.9896, 0.6934, 0.7356], ["O", 0.8112, 0.9818, 0.7213], ["O", 0.3212, 0.6752, 0.6234], ["Pr", 0.2589, 0.1612, 0.6639], ["Pr", 0.8343, 0.9777, 0.6613], ["Pr", 0.8007, 0.9825, 0.9288], ["O", 0.3853, 0.2391, 0.9004], ["O", 0.5752, 0.7975, 0.9111], ["O", 0.3336, 0.6602, 0.964], ["O", 0.2408, 0.1076, 0.723], ["Pr", 0.2086, 0.1806, 0.9363], ["O", 0.3438, 0.1667, 0.6225], ["O", 0.6896, 0.3603, 0.9665], ["O", 0.8713, 0.8171, 0.9057], ["Zr", 0.0072, 0.36, 0.9389], ["Zr", 0.0561, 0.387, 0.6559], ["Zr", 0.6617, 0.2081, 0.6556], ["O", 0.8755, 0.414, 0.7745], ["O", 0.784, 0.7227, 0.7765], ["O", 0.4707, 0.4654, 0.9657], ["O", 0.5191, 0.244, 0.6765]]}, "structure_after_r2scan": {"lattice_angstrom": [[9.228, 5.328, 0.0], [-9.228, 5.328, 0.0], [0.0, 0.0, 46.482]], "sites_fractional": [["Si", 0.9979, 0.4984, 0.5902], ["Si", 0.1689, 0.8317, 0.58], ["Si", 0.0033, 0.0013, 0.5912], ["Si", 0.1663, 0.333, 0.5904], ["Si", 0.3317, 0.6673, 0.5895], ["Si", 0.3341, 0.1619, 0.5885], ["Si", 0.4935, 0.4931, 0.5912], ["Si", 0.6638, 0.8292, 0.5922], ["Si", 0.5041, 0.9997, 0.5914], ["Si", 0.6664, 0.3329, 0.5895], ["Si", 0.8266, 0.6584, 0.5891], ["Si", 0.8339, 0.1674, 0.592], ["C", 0.1639, 0.6629, 0.5749], ["C", 0.3372, 0.9971, 0.5749], ["C", 0.1668, 0.1657, 0.5765], ["C", 0.3315, 0.4994, 0.5766], ["C", 0.501, 0.8329, 0.5769], ["C", 0.4994, 0.3312, 0.5759], ["C", 0.6627, 0.6633, 0.5771], ["C", 0.8337, 0.9983, 0.5785], ["C", 0.6676, 0.1658, 0.5769], ["C", 0.8331, 0.4978, 0.5756], ["C", 0.999, 0.8313, 0.5769], ["C", 0.9992, 0.3323, 0.5769], ["Si", 0.1661, 0.6649, 0.5342], ["Si", 0.3355, 0.0001, 0.5342], ["Si", 0.1663, 0.1672, 0.5358], ["Si", 0.3335, 0.4999, 0.536], ["Si", 0.5011, 0.8336, 0.5361], ["Si", 0.4999, 0.3337, 0.5356], ["Si", 0.6648, 0.6654, 0.5362], ["Si", 0.8333, 0.0002, 0.5367], ["Si", 0.6672, 0.1662, 0.5361], ["Si", 0.8326, 0.4986, 0.5354], ["Si", 0.999, 0.8331, 0.5346], ["Si", 0.9991, 0.3326, 0.5361], ["C", 0.1667, 0.5, 0.522], ["C", 0.3333, 0.8333, 0.522], ["C", 0.1667, 1.0, 0.522], ["C", 0.3333, 0.3333, 0.522], ["C", 0.5, 0.6667, 0.522], ["C", 0.5, 0.1667, 0.522], ["C", 0.6667, 0.5, 0.522], ["C", 0.8333, 0.8333, 0.522], ["C", 0.6667, 1.0, 0.522], ["C", 0.8333, 0.3333, 0.522], ["C", 0.0, 0.6667, 0.522], ["C", 0.0, 0.1667, 0.522], ["Si", 0.1667, 0.5, 0.4812], ["Si", 0.3333, 0.8333, 0.4812], ["Si", 0.1667, 1.0, 0.4812], ["Si", 0.3333, 0.3333, 0.4812], ["Si", 0.5, 0.6667, 0.4812], ["Si", 0.5, 0.1667, 0.4812], ["Si", 0.6667, 0.5, 0.4812], ["Si", 0.8333, 0.8333, 0.4812], ["Si", 0.6667, 1.0, 0.4812], ["Si", 0.8333, 0.3333, 0.4812], ["Si", 0.0, 0.6667, 0.4812], ["Si", 0.0, 0.1667, 0.4812], ["C", 0.1667, 0.6667, 0.4677], ["C", 0.3333, 0.0, 0.4677], ["C", 0.1667, 0.1667, 0.4677], ["C", 0.3333, 0.5, 0.4677], ["C", 0.5, 0.8333, 0.4677], ["C", 0.5, 0.3333, 0.4677], ["C", 0.6667, 0.6667, 0.4677], ["C", 0.8333, 0.0, 0.4677], ["C", 0.6667, 0.1667, 0.4677], ["C", 0.8333, 0.5, 0.4677], ["C", 0.0, 0.8333, 0.4677], ["C", 0.0, 0.3333, 0.4677], ["Si", 0.1667, 0.6667, 0.427], ["Si", 0.3333, 0.0, 0.427], ["Si", 0.1667, 0.1667, 0.427], ["Si", 0.3333, 0.5, 0.427], ["Si", 0.5, 0.8333, 0.427], ["Si", 0.5, 0.3333, 0.427], ["Si", 0.6667, 0.6667, 0.427], ["Si", 0.8333, 0.0, 0.427], ["Si", 0.6667, 0.1667, 0.427], ["Si", 0.8333, 0.5, 0.427], ["Si", 0.0, 0.8333, 0.427], ["Si", 0.0, 0.3333, 0.427], ["C", 1.0, 0.5, 0.4136], ["C", 0.1667, 0.8333, 0.4136], ["C", 0.0, 0.0, 0.4136], ["C", 0.1667, 0.3333, 0.4136], ["C", 0.3333, 0.6667, 0.4136], ["C", 0.3333, 0.1667, 0.4136], ["C", 0.5, 0.5, 0.4136], ["C", 0.6667, 0.8333, 0.4136], ["C", 0.5, 1.0, 0.4136], ["C", 0.6667, 0.3333, 0.4136], ["C", 0.8333, 0.6667, 0.4136], ["C", 0.8333, 0.1667, 0.4136], ["Si", 1.0, 0.5, 0.3729], ["Si", 0.1667, 0.8333, 0.3729], ["Si", 0.0, 0.0, 0.3729], ["Si", 0.1667, 0.3333, 0.3729], ["Si", 0.3333, 0.6667, 0.3729], ["Si", 0.3333, 0.1667, 0.3729], ["Si", 0.5, 0.5, 0.3729], ["Si", 0.6667, 0.8333, 0.3729], ["Si", 0.5, 1.0, 0.3729], ["Si", 0.6667, 0.3333, 0.3729], ["Si", 0.8333, 0.6667, 0.3729], ["Si", 0.8333, 0.1667, 0.3729], ["C", 0.1667, 0.6667, 0.3593], ["C", 0.3333, 0.0, 0.3593], ["C", 0.1667, 0.1667, 0.3593], ["C", 0.3333, 0.5, 0.3593], ["C", 0.5, 0.8333, 0.3593], ["C", 0.5, 0.3333, 0.3593], ["C", 0.6667, 0.6667, 0.3593], ["C", 0.8333, 0.0, 0.3593], ["C", 0.6667, 0.1667, 0.3593], ["C", 0.8333, 0.5, 0.3593], ["C", 0.0, 0.8333, 0.3593], ["C", 0.0, 0.3333, 0.3593], ["H", 0.1667, 0.6667, 0.3363], ["H", 0.3333, 0.0, 0.3363], ["H", 0.1667, 0.1667, 0.3363], ["H", 0.3333, 0.5, 0.3363], ["H", 0.5, 0.8333, 0.3363], ["H", 0.5, 0.3333, 0.3363], ["H", 0.6667, 0.6667, 0.3363], ["H", 0.8333, 0.0, 0.3363], ["H", 0.6667, 0.1667, 0.3363], ["H", 0.8333, 0.5, 0.3363], ["H", 0.0, 0.8333, 0.3363], ["H", 0.0, 0.3333, 0.3363], ["Si", 0.0005, 0.5035, 0.0006], ["Si", 0.1683, 0.8359, 0.9989], ["Si", 0.9984, 0.0007, 0.9999], ["Si", 0.1679, 0.3332, 0.9994], ["Si", 0.3297, 0.6639, 0.9992], ["Si", 0.3388, 0.166, 0.0002], ["Si", 0.4905, 0.4921, 0.001], ["Si", 0.6626, 0.8297, 1.0], ["Si", 0.4993, 0.9984, 0.9992], ["Si", 0.6694, 0.3423, 0.0001], ["Si", 0.8364, 0.6705, 0.0001], ["Si", 0.8326, 0.1694, 0.9986], ["C", 0.1665, 0.6685, 0.0133], ["C", 0.3346, 0.999, 0.0135], ["C", 0.1689, 0.167, 0.0125], ["C", 0.329, 0.499, 0.014], ["C", 0.4979, 0.832, 0.013], ["C", 0.5002, 0.3325, 0.0145], ["C", 0.6642, 0.6635, 0.0129], ["C", 0.8306, 0.0009, 0.0125], ["C", 0.6667, 0.1693, 0.0119], ["C", 0.8359, 0.5041, 0.014], ["C", 0.0016, 0.8364, 0.0134], ["C", 0.0001, 0.3337, 0.0126], ["Si", 0.1667, 0.6672, 0.0538], ["Si", 0.3335, 0.9995, 0.0539], ["Si", 0.1674, 0.1669, 0.0537], ["Si", 0.3321, 0.4997, 0.0542], ["Si", 0.4992, 0.833, 0.0538], ["Si", 0.5, 0.3329, 0.0544], ["Si", 0.6661, 0.6658, 0.0538], ["Si", 0.8325, 0.0004, 0.0537], ["Si", 0.6666, 0.167, 0.0535], ["Si", 0.8339, 0.501, 0.0543], ["Si", 0.0005, 0.8338, 0.0539], ["Si", 0.0, 0.3332, 0.0537], ["C", 0.1667, 0.5, 0.0676], ["C", 0.3333, 0.8333, 0.0676], ["C", 0.1667, 1.0, 0.0676], ["C", 0.3333, 0.3333, 0.0676], ["C", 0.5, 0.6667, 0.0676], ["C", 0.5, 0.1667, 0.0676], ["C", 0.6667, 0.5, 0.0676], ["C", 0.8333, 0.8333, 0.0676], ["C", 0.6667, 1.0, 0.0676], ["C", 0.8333, 0.3333, 0.0676], ["C", 0.0, 0.6667, 0.0676], ["C", 0.0, 0.1667, 0.0676], ["Si", 0.1667, 0.5, 0.1083], ["Si", 0.3333, 0.8333, 0.1083], ["Si", 0.1667, 1.0, 0.1083], ["Si", 0.3333, 0.3333, 0.1083], ["Si", 0.5, 0.6667, 0.1083], ["Si", 0.5, 0.1667, 0.1083], ["Si", 0.6667, 0.5, 0.1083], ["Si", 0.8333, 0.8333, 0.1083], ["Si", 0.6667, 1.0, 0.1083], ["Si", 0.8333, 0.3333, 0.1083], ["Si", 0.0, 0.6667, 0.1083], ["Si", 0.0, 0.1667, 0.1083], ["C", 0.1667, 0.6667, 0.1219], ["C", 0.3333, 0.0, 0.1219], ["C", 0.1667, 0.1667, 0.1219], ["C", 0.3333, 0.5, 0.1219], ["C", 0.5, 0.8333, 0.1219], ["C", 0.5, 0.3333, 0.1219], ["C", 0.6667, 0.6667, 0.1219], ["C", 0.8333, 0.0, 0.1219], ["C", 0.6667, 0.1667, 0.1219], ["C", 0.8333, 0.5, 0.1219], ["C", 0.0, 0.8333, 0.1219], ["C", 0.0, 0.3333, 0.1219], ["Si", 0.1667, 0.6667, 0.1625], ["Si", 0.3333, 0.0, 0.1625], ["Si", 0.1667, 0.1667, 0.1625], ["Si", 0.3333, 0.5, 0.1625], ["Si", 0.5, 0.8333, 0.1625], ["Si", 0.5, 0.3333, 0.1625], ["Si", 0.6667, 0.6667, 0.1625], ["Si", 0.8333, 0.0, 0.1625], ["Si", 0.6667, 0.1667, 0.1625], ["Si", 0.8333, 0.5, 0.1625], ["Si", 0.0, 0.8333, 0.1625], ["Si", 0.0, 0.3333, 0.1625], ["C", 1.0, 0.5, 0.1759], ["C", 0.1667, 0.8333, 0.1759], ["C", 0.0, 0.0, 0.1759], ["C", 0.1667, 0.3333, 0.1759], ["C", 0.3333, 0.6667, 0.1759], ["C", 0.3333, 0.1667, 0.1759], ["C", 0.5, 0.5, 0.1759], ["C", 0.6667, 0.8333, 0.1759], ["C", 0.5, 1.0, 0.1759], ["C", 0.6667, 0.3333, 0.1759], ["C", 0.8333, 0.6667, 0.1759], ["C", 0.8333, 0.1667, 0.1759], ["Si", 1.0, 0.5, 0.2167], ["Si", 0.1667, 0.8333, 0.2167], ["Si", 0.0, 0.0, 0.2167], ["Si", 0.1667, 0.3333, 0.2167], ["Si", 0.3333, 0.6667, 0.2167], ["Si", 0.3333, 0.1667, 0.2167], ["Si", 0.5, 0.5, 0.2167], ["Si", 0.6667, 0.8333, 0.2167], ["Si", 0.5, 1.0, 0.2167], ["Si", 0.6667, 0.3333, 0.2167], ["Si", 0.8333, 0.6667, 0.2167], ["Si", 0.8333, 0.1667, 0.2167], ["C", 0.1667, 0.6667, 0.2302], ["C", 0.3333, 0.0, 0.2302], ["C", 0.1667, 0.1667, 0.2302], ["C", 0.3333, 0.5, 0.2302], ["C", 0.5, 0.8333, 0.2302], ["C", 0.5, 0.3333, 0.2302], ["C", 0.6667, 0.6667, 0.2302], ["C", 0.8333, 0.0, 0.2302], ["C", 0.6667, 0.1667, 0.2302], ["C", 0.8333, 0.5, 0.2302], ["C", 0.0, 0.8333, 0.2302], ["C", 0.0, 0.3333, 0.2302], ["H", 0.1667, 0.6667, 0.2533], ["H", 0.3333, 0.0, 0.2533], ["H", 0.1667, 0.1667, 0.2533], ["H", 0.3333, 0.5, 0.2533], ["H", 0.5, 0.8333, 0.2533], ["H", 0.5, 0.3333, 0.2533], ["H", 0.6667, 0.6667, 0.2533], ["H", 0.8333, 0.0, 0.2533], ["H", 0.6667, 0.1667, 0.2533], ["H", 0.8333, 0.5, 0.2533], ["H", 0.0, 0.8333, 0.2533], ["H", 0.0, 0.3333, 0.2533], ["O", 0.2045, 0.5406, 0.6808], ["O", 0.4128, 0.8261, 0.8493], ["Pr", 0.9995, 0.682, 0.7905], ["Pr", 0.049, 0.804, 0.6477], ["O", 0.3513, 0.553, 0.8781], ["Pr", 0.4062, 0.8245, 0.7997], ["O", 0.3541, 0.163, 0.965], ["O", 0.9352, 0.6353, 0.8478], ["O", 0.0863, 0.3411, 0.8481], ["O", 0.6163, 0.0508, 0.9015], ["O", 0.8214, 0.1724, 0.812], ["Zr", 0.3491, 0.5302, 0.7154], ["O", 0.696, 0.2815, 0.8589], ["O", 0.0104, 0.5083, 0.6253], ["Pr", 0.227, 0.8783, 0.726], ["O", 0.9994, 0.5025, 0.9648], ["O", 0.836, 0.1751, 0.6277], ["O", 0.4797, 0.4758, 0.626], ["O", 0.6569, 0.8268, 0.6276], ["O", 0.0029, 0.1983, 0.91], ["Zr", 0.6338, 0.99, 0.7255], ["Pr", 0.0174, 0.6902, 0.9298], ["O", 0.6668, 0.1916, 0.7342], ["Pr", 0.8222, 0.9367, 0.7988], ["Pr", 0.5033, 0.301, 0.7278], ["O", 0.0195, 0.8973, 0.8096], ["O", 0.6323, 0.9848, 0.7695], ["O", 0.3238, 0.343, 0.7028], ["Pr", 0.5492, 0.5189, 0.7938], ["O", 0.8295, 0.9477, 0.8515], ["Pr", 0.4494, 0.0566, 0.8637], ["O", 0.1927, 0.9677, 0.6805], ["O", 0.4958, 0.0757, 0.811], ["O", 0.8411, 0.1824, 0.9619], ["O", 0.6738, 0.3399, 0.6245], ["Pr", 0.2449, 0.092, 0.7948], ["Pr", 0.0893, 0.173, 0.7285], ["O", 0.0371, 0.1324, 0.7761], ["O", 0.8556, 0.3367, 0.6756], ["O", 0.5346, 0.6456, 0.687], ["Pr", 0.8553, 0.183, 0.8641], ["O", 0.3078, 0.3452, 0.8086], ["Pr", 0.7663, 0.7086, 0.7269], ["Pr", 0.3083, 0.3349, 0.859], ["O", 0.0139, 0.9901, 0.6267], ["O", 0.8652, 0.7741, 0.6766], ["Pr", 0.5543, 0.1956, 0.9341], ["O", 0.5822, 0.5091, 0.8475], ["Pr", 0.1754, 0.6046, 0.8639], ["Zr", 0.6763, 0.1954, 0.7848], ["Zr", 0.7435, 0.4832, 0.8644], ["O", 0.235, 0.8044, 0.8977], ["Pr", 0.9023, 0.4388, 0.7251], ["Pr", 0.5706, 0.7376, 0.8603], ["Pr", 0.6381, 0.6012, 0.9384], ["O", 0.2463, 0.0806, 0.8473], ["Pr", 0.6572, 0.5316, 0.6599], ["O", 0.1599, 0.3258, 0.963], ["Pr", 0.0189, 0.89, 0.8604], ["O", 0.1553, 0.4184, 0.7391], ["O", 0.2313, 0.8674, 0.7756], ["O", 0.5026, 0.997, 0.9635], ["O", 0.1713, 0.839, 0.9639], ["O", 0.16, 0.3272, 0.6256], ["O", 0.5, 0.5397, 0.7438], ["O", 0.4255, 0.8235, 0.7181], ["O", 0.5148, 0.0095, 0.6267], ["O", 0.5677, 0.3131, 0.7767], ["Pr", 0.4255, 0.8112, 0.9287], ["O", 0.5726, 0.7413, 0.8086], ["O", 0.8437, 0.6794, 0.9648], ["O", 0.829, 0.6559, 0.6238], ["O", 0.6415, 0.0181, 0.6793], ["O", 0.7213, 0.4902, 0.7095], ["O", 0.0204, 0.4771, 0.9058], ["O", 0.0398, 0.2024, 0.6768], ["O", 0.655, 0.8194, 0.9647], ["O", 0.7576, 0.5301, 0.9047], ["O", 0.1702, 0.6103, 0.8103], ["O", 0.9933, 0.0067, 0.9649], ["Pr", 0.4531, 0.7786, 0.6607], ["Pr", 0.0745, 0.3574, 0.7974], ["O", 0.9987, 0.6863, 0.7347], ["O", 0.8111, 0.9666, 0.7195], ["O", 0.3102, 0.6758, 0.6234], ["Pr", 0.2639, 0.2054, 0.659], ["Pr", 0.8391, 0.9806, 0.6632], ["Pr", 0.8153, 0.9734, 0.93], ["O", 0.3931, 0.2108, 0.9], ["O", 0.6162, 0.7698, 0.9089], ["O", 0.3217, 0.6556, 0.9643], ["O", 0.2614, 0.1051, 0.7409], ["Pr", 0.1823, 0.1285, 0.9325], ["O", 0.3335, 0.1295, 0.6219], ["O", 0.6781, 0.3676, 0.9653], ["O", 0.9878, 0.9019, 0.9098], ["Zr", 0.0151, 0.3536, 0.9393], ["Zr", 0.0473, 0.3843, 0.6557], ["Zr", 0.6527, 0.1922, 0.6551], ["O", 0.8776, 0.3974, 0.7748], ["O", 0.7855, 0.7008, 0.776], ["O", 0.4623, 0.4678, 0.9667], ["O", 0.5255, 0.2517, 0.6753]]}, "definitions": "The barrier for holes is the channel's valence edge less the insulator's, and that for electrons is the insulator's conduction edge less the channel's. By our own rule, the glass's valence edge passes over one filled level for every 20 anions, which in oxides usually puts it 0.2 to 0.7 eV under the highest, and with nitrogen can put it further. Its conduction edge passes over up to as many empty levels that are spread over fewer than ten atoms.", "notes_on_the_results": {"caveats": ["Half or more of this design's stacks partly crystallised, so its mean barriers aren't those of a wholly amorphous insulator."]}, "run_times": ["r²SCAN and HSE06 on the channel's crystal in our DFT code (8 atoms): 8 s on 16 vCPUs (Intel Xeon).", "melt, quench and vibrations of the glass with PET-MAD, 6 runs (91 atoms): 1,418 to 2,698 s each on 4 vCPUs (AMD EPYC).", "r²SCAN relaxation of the glass in our DFT code, 6 runs (91 atoms): 192 to 502 s each on 16 vCPUs (AMD EPYC, Intel Xeon).", "levels of the glass in our DFT code, once with HSE06 and twice with dielectric-dependent PBE0, 6 runs (91 atoms): 203 to 387 s each on 16 vCPUs (AMD EPYC, Intel Xeon).", "melt and quench of the insulator on the channel with PET-MAD, 10 runs (271 atoms): 1,052 to 3,157 s each on 16 vCPUs (AMD EPYC).", "r²SCAN relaxation of the stack in our DFT code, 10 runs (367 atoms): 281 to 550 s each on 16 vCPUs (AMD EPYC, Intel Xeon)."]}